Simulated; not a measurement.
{"material": "amorphous Hf₈₀Zr₂₀ oxynitride with 50% N", "nominal_atomic_percent": {"Hf": 30.77, "N": 30.77, "O": 30.77, "Zr": 7.69}, "how_its_cells_were_made": "The learned potential PET-MAD-S 1.6 cooled 6 melts of about 104 atoms (starting temperature 4100 to 4500 K) at 97 to 290 K/ps, with its pressure corrected to DFT's, to 45% of their starting temperature, and then to 300 K in a few ps. VASP, in r²SCAN+rVV10 without spin, then relaxed each glass's atoms and volume at 0 K. Springs kept the hot anions from pairing. So fast a quench leaves more disorder than a real glass has, and the composition may really crystallise or unmix.", "cells": 6, "density": {"method": "The volume that VASP's r²SCAN+rVV10 gave after the learned potential's quench.", "known_error": "It was 4% from the measured density (root mean square) in 45 oxide glasses and dense films.", "g_per_cm3": 9.24}, "thermal_conductivity": {"method": "Calculated by the harmonic theory of Allen and Feldman, in r²SCAN+rVV10 without spin, by our plane-wave PAW DFT code. That relaxed each cell's atoms again at its volume, to 0.003 eV/Å, and found its force constants by perturbation theory, at 500 eV and Γ. They were interpolated to 4×4×4 wavevectors, with the long-ranged forces of the Born charges. A mode's diffusivity sums its couplings to the others by the heat flux, and we gave that sum's delta function a Gaussian's standard deviation of 1.1 meV, which is four spacings of the lower half of the modes. The modes have Bose–Einstein statistics, and the structure is frozen at every temperature. Anharmonicity, the long free paths of sound waves, any electrons' heat and a film's interfaces are left out.", "known_error": "It usually reads low, and it failed its check on films. For about 55 bulk oxide glasses at room temperature, it gave a median 0.8 of the measured value, and 0.65 to 1.1 for eight in ten. About a quarter of those were measured as diffusivities, which we multiplied by our own heat capacities. For 19 oxide and nitride films the median was 0.8 too, but that range was 0.5 to 1.6, and it predicted the changes between one laboratory's films no better than assuming none. In–Zn and In–Ga–Zn oxides read 0.45 to 0.75, and no oxide of Hf or Zr could be checked. Other temperatures are nearly unchecked, and the cold values can be much lower still, as Si₃N₄'s was at 100 K.", "numerical_tests": "In tests on three to fourteen oxide cells each, other k-points, a higher cutoff or HSE06 moved the value at 300 K by under 2%. Twice the atoms moved Al₂O₃'s by 2%, and SiO₂'s by −1 ± 8%. VASP's force constants, with our own sum, agreed within 3% in two cells.", "cautions": ["Some of these results are doubtful; see the notes after them."], "at_300_k_w_per_m_k": 0.829, "its_standard_error_over_the_cells": 0.01, "by_cell_at_300_k_w_per_m_k": {"1": 0.838, "2": 0.851, "3": 0.783, "4": 0.84, "5": 0.789, "6": 0.874}, "thermal_diffusivity_at_300_k_mm2_per_s": 0.338, "by_temperature_w_per_m_k": {"100 K": 0.415, "150 K": 0.565, "200 K": 0.681, "250 K": 0.767, "300 K": 0.829, "400 K": 0.908, "500 K": 0.952, "600 K": 0.978}, "notes_on_the_results": {"cautions": ["In cell 6, some interpolated modes away from Γ are imaginary, and are left out."]}}, "minimum_thermal_conductivity": {"method": "Cahill and Pohl's formula, for comparison, with the speeds of sound from Voigt's averages of VASP's r²SCAN+rVV10 elastic constants. For those a learned potential proposed how the ions follow a strain.", "known_error": "For about 75 oxides and nitrides, the value at 300 K was a median 1.0 times the measured one, and 0.7 to 1.6 for eight in ten. Such cells' Young's moduli average about a fifth under the measured ones, so the speeds are probably a tenth low.", "longitudinal_and_transverse_speeds_km_per_s": [4.99, 2.54], "at_300_k_w_per_m_k": 0.92, "at_high_temperature_w_per_m_k": 1.0}, "thermodynamics": {"method": "Our harmonic sums over the same r²SCAN+rVV10 modes of our DFT code, at constant volume.", "known_error": "They weren't checked against measurements. They leave out anharmonicity, expansion, the glass transition and the configurational entropy.", "heat_capacity_j_per_g_k": {"100 K": 0.116, "150 K": 0.168, "200 K": 0.21, "250 K": 0.242, "300 K": 0.265, "400 K": 0.295, "500 K": 0.313, "600 K": 0.323}, "vibrational_entropy_at_300_k_j_per_k_and_mole_of_atoms": 20.7, "zero_point_energy_mev_per_atom": 67.5}, "vibrations": {"method": "Our sums over the same harmonic r²SCAN+rVV10 modes and Allen–Feldman diffusivities of our DFT code, with the cells pooled. A participation ratio is 1 where all atoms share a mode's energy equally.", "known_error": "They weren't checked against measurements. In four cells of various glasses, VASP's wavenumbers agreed within about 5 cm⁻¹ (root mean square). So small a cell describes the lowest band poorly, and overstates a localised mode's participation ratio.", "columns": ["per cent of the modes", "their mean diffusivity in mm²/s", "per cent of the conductivity at 300 K", "their mean participation ratio at Γ", "per cent of the infrared intensity at Γ, by the Born charges of every cell"], "by_wavenumber_per_cm": {"0 to 50": [2.0, 0.774, 5.9, 0.18, 0.2], "50 to 100": [8.6, 0.467, 15.6, 0.25, 1.0], "100 to 150": [11.4, 0.383, 16.5, 0.27, 1.6], "150 to 200": [9.4, 0.346, 12.0, 0.31, 2.8], "200 to 250": [8.2, 0.25, 7.3, 0.31, 5.2], "250 to 300": [6.0, 0.217, 4.4, 0.29, 9.9], "300 to 350": [5.4, 0.274, 4.7, 0.28, 12.9], "350 to 400": [6.2, 0.329, 6.1, 0.29, 15.5], "400 to 450": [6.4, 0.345, 6.2, 0.29, 14.1], "450 to 500": [6.9, 0.331, 5.8, 0.3, 11.4], "500 to 550": [6.6, 0.31, 4.8, 0.29, 9.2], "550 to 600": [6.0, 0.293, 3.8, 0.29, 5.4], "600 to 650": [4.3, 0.292, 2.5, 0.26, 4.1], "650 to 700": [3.7, 0.3, 1.9, 0.27, 1.7], "700 to 750": [3.6, 0.25, 1.4, 0.22, 2.0], "750 to 800": [3.0, 0.168, 0.7, 0.14, 1.6], "800 to 850": [1.7, 0.09, 0.2, 0.08, 1.1], "850 to 900": [0.6, 0.038, 0.0, 0.03, 0.5]}}, "dielectric_response": {"method": "Perturbation theory in r²SCAN+rVV10 by our DFT code, on a shifted 2×2×2 mesh, with the ions' part from the harmonic modes at Γ. One soft mode can dominate that part in a cell, so these are medians over every cell.", "known_error": "These weren't themselves checked against measurements. In 356 oxide cells both constants were a median 2% above those of a method in VASP, whose static constant erred by about 25% against measured oxides. That one was 1.6 to 1.8 times too high for five of nine films with much La or Zr, and only 0.4 to 0.6 of the four highest measured constants, those of Nb₂O₅, SrTa₂O₆, LaLuO₃ and a bismuth borate.", "electronic_dielectric_constant": 6.26, "static_dielectric_constant": 29.2, "mean_born_charges_e": {"Hf": 4.94, "N": -3.4, "O": -2.78, "Zr": 5.01}}, "notes_on_the_results": {"remarks": ["3 of the 6 melts showed Bragg peaks at first, and ended amorphous only when cooled again, faster."]}, "run_times": ["r²SCAN+rVV10 relaxation, perturbation theory with a field and Allen–Feldman sums in our DFT code, 6 runs (104 atoms): 990 to 1,161 s each on 16 vCPUs (AMD EPYC)."]}